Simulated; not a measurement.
{"formula": "Rb2CdPuO6", "space_group": "Fm-3m", "property": "Bader charges", "method": {"name": "r²SCAN, with Bader's analysis of the density", "program": "our DFT code", "known_error": "In our tests on over 100 crystals, our DFT code's and VASP's mean charges of an element differed by 0.01 e in the median, and by about 0.3 e at most, in perchlorates, where our DFT code's match a calculation with all the electrons."}, "notes": ["A Bader charge is not an oxidation state: in a salt it's usually smaller, and in an alloy it also counts how the atoms share the space.", "Our own script averages the atoms' charges, and gives any maximum of the density on a bond between two like atoms of a non-metal or metalloid to those atoms.", "Electrons between the atoms, as in an electride, count as an atom's unless the density has a maximum there.", "The values leave out spin–orbit coupling.", "The remaining notes are on the crystal's structure and ground state.", "A partly filled 5f shell has several states in r²SCAN, and a calculation can end in one that is up to 0.1 eV per atom above the lowest, with another gap and another ranking of the magnetic orders.", "r²SCAN can give a metal moments that are too large, or that the real one lacks, and can choose the wrong order."], "caution": "The crystal's structure or ground state is in some doubt; see the notes after the results.", "values": {"mean_charges_e": {"Rb": 0.86, "Cd": 1.41, "Pu": 2.73, "O": -0.98}, "mean_basin_volumes_Å3": {"Rb": 21.9, "Cd": 14.1, "Pu": 12.5, "O": 14.0}}, "structure": {"cell": {"a": 8.511}, "sites": [["Rb", "8c", 0.25, 0.25, 0.25], ["Cd", "4a", 0, 0, 0], ["Pu", "4b", 0.5, 0.5, 0.5], ["O", "24e", 0.2682, 0, 0]], "relaxed_in": "r²SCAN", "starting_structure": "a calculated one from the Alexandria database"}, "ground_state": {"method": "r²SCAN", "program": "our DFT code", "energy_above_hull_meV_per_atom": 64, "magnetic_order": "ferromagnetic"}, "notes_on_the_results": {"notes": ["The remaining notes are on the crystal's structure and ground state.", "The ground state's moments on plutonium are the spins alone, without the orbital moments that spin–orbit coupling brings. The real moments on plutonium, and their order, may be quite different, or they may vanish.", "r²SCAN puts the filled 5f levels of plutonium too high and the empty ones too low, which can close a gap, and then makes its magnetic order unreliable. Such salts are usually insulators, so the real crystal may well have a gap."]}, "run_times": {"this_property": ["Our DFT code, r²SCAN single point with Bader charges, 2 runs (10 atoms, 8×8×8 k-mesh, spin-polarised): 41 to 78 s each on 4 vCPUs (Intel Xeon)."]}}